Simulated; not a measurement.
{"formula": "C6H3Cl2OTl", "space_group": "P2_1/c", "property": "point defect", "of": {"defect": "S on O's site"}, "method": {"name": "HSE06 supercell at one k-point, with the atoms held where r²SCAN+rVV10 left them after a search in PBEsol, and corrected for its size", "program": "VASP 6.6.1, with our DFT code for the band gap and the permittivities, and pydefect 0.10.1 for the correction"}, "notes": ["Charges from +2 to −2 were calculated, in a supercell of 156 atoms whose images lie 10.6 Å apart. There, at one mean-value k-point, away from Γ, VASP relaxed 17 defect structures with PBEsol, and then, with r²SCAN+rVV10, the best at each charge that the defect held. A relaxation stops, often at its first step in the second functional, once it is predicted to gain under 4 meV more in the first or 8 meV in the second, and that gain is counted. One that runs out of steps may have up to 50 meV left. The size correction (after Kumagai and Oba) uses a static permittivity taken as 4.3 to 5.6 by axis. In our DFT code's perturbation theory with r²SCAN a polar vibration is too near zero in frequency to fix the permittivity, and that vibration is taken as real and very soft.", "An electron that might trap itself beside it wasn't sought.", "The remaining notes are on the crystal's structure and ground state.", "The gap in r²SCAN+rVV10 is typically 20 to 30% too narrow, by our tests.", "With spin–orbit coupling a gap in r²SCAN+rVV10 is usually too narrow, so it needn't be nearer the real one than the gap without."], "caution": "Some of these results are doubtful; see the notes after them.", "structure": {"cell": {"a": 3.808, "b": 19.86, "c": 9.657, "beta": 94.3}, "sites": [["Tl", "4e", 0.24, 0.0747, 0.0988], ["H", "4e", 0.1439, 0.6797, 0.5725], ["H", "4e", 0.2098, 0.1124, 0.4858], ["H", "4e", 0.4064, 0.2311, 0.5197], ["C", "4e", 0.2848, 0.6643, 0.6691], ["C", "4e", 0.3582, 0.7107, 0.7741], ["C", "4e", 0.3549, 0.1275, 0.5816], ["C", "4e", 0.3863, 0.5963, 0.6866], ["C", "4e", 0.4293, 0.0803, 0.6851], ["C", "4e", 0.4622, 0.194, 0.6004], ["O", "4e", 0.3197, 0.5519, 0.5871], ["Cl", "4e", 0.2097, 0.7068, 0.2471], ["Cl", "4e", 0.282, 0.5021, 0.1583]], "relaxed_in": "r²SCAN+rVV10", "starting_structure": "a measured one from the Crystallography Open Database"}, "values": {"stable_charges": null, "transition_levels": null}, "ground_state": {"method": "r²SCAN+rVV10", "program": "our DFT code", "energy_above_hull_meV_per_atom": 339, "magnetic_order": "none"}, "notes_on_the_results": {"notes": ["VASP then ran HSE06 on three of the defect's structures and on the perfect cell, with the atoms held. Those are the states that were stable in r²SCAN or might become so, and the hybrid hasn't tested any other charge. The valence-band top is the perfect cell's highest level, moved by r²SCAN's step from its k-point to the true top, and the gap of 3.8 eV is HSE06's by our DFT code. These values leave out spin–orbit coupling, which narrows the ground state's gap by 0.20 eV.", "Its levels in HSE06 aren't settled, since the study in r²SCAN, with self-interaction taken out, traps a hole on it, and the hybrid binds it less than that study does, and by under 0.6 eV if at all, on a structure from that study.", "Counting from the valence-band top, the study from r²SCAN+rVV10's energies, in the same gap, has (+1/0) at 0.39 eV. That study's energy at a charge of +1 isn't plain r²SCAN's, whose self-interaction tends to spread a carrier. The trapped hole's energy is taken from its orbital, as calculated in the same structure without that carrier. Not all of that study's levels are settled.", "These further numbers aren't settled. By HSE06's own states, at +1, 0 and −1, (+1/0) lies 0.01 eV inside the valence band, and (0/−1) lies 0.05 eV below the conduction-band bottom. The energy of so spread an electron depends on the cell. At its one k-point, the perfect crystal's lowest empty level lies 0.23 eV above the conduction-band bottom, and the electron gains up to 0.06 eV by exchange with itself. The energy of so spread a hole depends on the cell. At its one k-point, the perfect crystal's highest filled level lies 0.03 eV below the valence-band top, and the hole gains up to 0.06 eV by exchange with itself."], "on_the_method": {"known_error": "This sort of defect wasn't checked systematically, but donors' levels deeper than 0.1 eV were 0.3 eV from measured ones on average, and anion vacancies' 0.5 eV."}}, "run_times": {"this_property": ["Our DFT code, r²SCAN single point, 2 runs (52 atoms): 10 s (16 k-points) and 22 s (54 k-points) on 16 vCPUs (AMD EPYC).", "Our DFT code, r²SCAN single point with band energies, 4 runs (52 atoms): from 15 s (28 k-points, bands at 4 k-points) to 24 s (16 k-points, bands at 48 k-points) on 16 vCPUs (AMD EPYC), summing to 81 s.", "Our DFT code, HSE06 single point with band energies (52 atoms, 10 k-points, bands at 5 k-points): 3.8 min on 32 vCPUs (AMD EPYC).", "Our DFT code, r²SCAN DFPT Γ-point phonons, permittivity and Born charges with their ground state (52 atoms, 16 k-points, further k-points of its own for the field's response): 4.2 min on 16 vCPUs (AMD EPYC).", "pydefect, finite-size charge corrections, 40 runs: 2 to 25 s each on 4 vCPUs, summing to 6.7 min.", "Its runs, timed or not, include those on the perfect crystal, and the semilocal search for the defect's structures."]}}